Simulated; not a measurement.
{"fragment": "cyclo[C(CH2CH3)CH2CH2CHCH]", "formula": "C7H11", "face": "Ni₂Al₃(10-11)", "about": "Part of a network of reactions for the thermal atomic layer deposition of Ni2Al3 on itself. The slab was cut from the crystal at rev-vdW-DF2's lattice (a = 4.023, c = 4.895 Å), and is 8.5 Å thick, with its lowest 56% of atoms held and Al outermost. In rev-vdW-DF2 it had the lowest surface energy of 27 endings of 9 low-index faces that aren't polar, each in its smallest cell, at chemical potentials midway between those of the film's equilibria with its two neighbouring solids. In rev-vdW-DF2's tests of this slab with Cl, CO and an adatom, a finer k-mesh than the energies' moved an energy of adsorption by up to 0.01 eV (0.9%), a wider cell (where the site was the same) by 0.01 eV (0.9%), and more held layers by 0.04 eV (2.9%), where the percentages are of those energies' mean size.", "method": "Plane-wave PAW DFT. rev-vdW-DF2 made the structures and vibrations, from starts that learned potentials proposed, and r²SCAN+rVV10, optB88-vdW and RPBE are single points on those structures. optB88-vdW is close kin to rev-vdW-DF2, so their agreement shows little, and RPBE has no dispersion, so it binds large fragments too weakly. A star marks what is adsorbed. Each fragment is alone in its cell on a clean face, where a film that grows is crowded and rough. Energies are electronic, with no zero-point energy unless they say so. The slab is Al60Ni30, with its lowest 50 atoms held, in a cell of 1.21 nm² by 27.5 Å, with a dipole correction. Its k-mesh is 2×2 shifted for structures and 3×3 for energies, which are extrapolated from a Gaussian smearing of 0.2 eV. Each energy had a search for lower electronic states. rev-vdW-DF2's also tested for a magnet, and the other methods have spin only where it found one. Free molecules and solids were relaxed in rev-vdW-DF2 too, in cells and meshes of their own, and each method has one cutoff for them and the slab. Atoms count as bonded within 1.22 times the sum of their covalent radii plus 0.1 Å, and hollows of different stacking aren't told apart. Wavenumbers are with the slab held still, so by the reduced mass the stretch of a bond to one of its atoms is too low, by up to about half where that atom is much the lighter.", "search": "The learned potential PET-MAD relaxed 112 starts, which were made by docking it at random sites. It then tried 96 changes to the lowest. Another learned potential relaxed 144 more starts. DFT relaxed 5 of the proposed structures.", "known_errors": ["Against 9 binding energies of H, O and small molecules on Ru, Rh and Ir, derived from measurements, the mean absolute error was 0.33 eV (29% of the mean size) in rev-vdW-DF2, 0.49 (43%) in r²SCAN+rVV10, 0.33 (29%) in optB88-vdW and 0.29 (25%) in RPBE. In rev-vdW-DF2, all of them were too strong. RPBE's error is mostly that of NH₃ and two alkanes, which it binds too weakly or not at all. In rev-vdW-DF2, 7 differences between them of over 0.2 eV (0.61 on average) were 25% off, and 100% had the right sign. So rev-vdW-DF2 missed our pass mark (0.2 eV and 25%, with differences under 50% off and 85% right in sign). Trends between faces are barely tested. No measured case had a halogen, a precursor or a large ligand, or was on Mo or a compound.", "A random 75 early fragments were searched again, about three times as hard and from another seed. In rev-vdW-DF2 that found a state over 0.1 eV lower (3% of a mean formation energy) in 6 of them, by at most 0.8 eV. The larger ones among them had had about 50 to 65 starts on PET-MAD, where later ones have 112."], "first_starts_that_became_something_else_on_PET-MAD": {"[CH3][CH2][C]12[CH][CH]1[CH2][CH2]2*": 2, "cyclo[C(CH2CH3)CCHCH2CH2]* + H*": 2}, "formation_energy_eV": {"reaction": "7 CH4(g) → cyclo[C(CH2CH3)CH2CH2CHCH]* + 8.5 H2(g)", "rev-vdW-DF2": 4.65, "r²SCAN+rVV10": 5.47, "optB88-vdW": 4.55, "RPBE": 6.82, "range": "2.27 eV, 42% of their mean size (0.92 eV without RPBE)", "signs": "agree"}, "in_rev-vdW-DF2": {"bonded": "C to 1 Al (×3)", "bonds_to_the_slab_Å": {"C8–Al(s)": [2.09], "C9–Al(s)": [2.03], "C11–Al(s)": [2.05]}, "own_bonds_Å": {"C1–C5": 1.53, "C5–C8": 1.53, "C8–C9": 1.55, "C9–C11": 1.56, "C11–C13": 1.55, "C8–C16": 1.54, "C13–C16": 1.53}, "bader_charge_e": -1.99, "bader_charges_e": {"C1": 0.01, "C5": 0.04, "C8": -0.54, "C9": -0.61, "C11": -0.59, "C13": 0.03, "C16": 0.03}, "work_function_eV": {"clean": 3.87, "with_it": 3.94}, "largest_move_of_a_slab_atom_Å": 0.39, "poses_and_their_eV_above_it_on_the_structures_mesh": [["C to 1 Al (×3)", 0.0], ["C to 1 Al (×3)", 0.02], ["C to 1 Al (×3)", 0.07], ["C to 1 Al (×3)", 0.42]], "structure_Å": "C1 0.00 0.00 3.31; H2 0.57 0.62 4.02; H3 -0.20 0.62 2.42; H4 -0.97 -0.24 3.78; C5 0.76 -1.27 2.95; H6 0.12 -1.93 2.32; H7 0.95 -1.86 3.87; C8 2.12 -1.05 2.26; C9 2.86 -2.39 2.04; H10 2.57 -3.12 2.82; C11 4.39 -2.08 2.12; H12 4.89 -2.80 2.79; C13 4.49 -0.65 2.71; H14 5.23 -0.57 3.53; H15 4.86 0.10 1.96; C16 3.08 -0.25 3.15; H17 2.92 -0.57 4.20; H18 2.93 0.85 3.12; Al(s) 1.84 -0.34 0.31; Al(s) 2.44 -3.13 0.20; Al(s) 5.19 -2.29 0.24"}, "run_times": ["a search for a fragment's poses with the learned potential PET-MAD (108 atoms): 1,056 s on 16 vCPUs (Intel Xeon).", "relaxations with a learned potential, and not DFT (108 atoms): 12 s on one shared H100.", "rev-vdW-DF2 relaxation of a slab, 6 runs (90 to 108 atoms): 31 to 260 s each on 16 vCPUs (AMD EPYC, Intel Xeon).", "rev-vdW-DF2 single point on a slab, with a search for lower electronic states, 3 runs (90 to 108 atoms): 22 to 587 s each on 16 vCPUs (AMD EPYC, Intel Xeon).", "r²SCAN+rVV10 single point on a slab, with a search for lower electronic states, 2 runs (90 to 108 atoms): 132 to 209 s each on 16 vCPUs (AMD EPYC, Intel Xeon).", "optB88-vdW single point on a slab, with a search for lower electronic states, 2 runs (90 to 108 atoms): 123 to 160 s each on 16 vCPUs (Intel Xeon).", "RPBE single point on a slab, with a search for lower electronic states, 2 runs (90 to 108 atoms): 73 to 205 s each on 16 vCPUs (AMD EPYC, Intel Xeon).", "rev-vdW-DF2 force constants of an adsorbate by finite differences in the DFT code, 3 runs (108 atoms): 503 to 1,107 s each on 16 vCPUs (AMD EPYC, Intel Xeon)."]}